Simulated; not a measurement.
{"formula": "NaMgIrO4", "space_group": "Imma", "property": "electric field gradients and quadrupole couplings", "method": {"name": "r²SCAN", "program": "dft", "known_error": "These runs use the DFT code's usual PAW data, as the ground state did."}, "notes": ["The gradients are for atoms at rest. Vzz is the tensor's principal value of largest size. A coupling is the size of eQVzz/h, for the isotope's tabulated quadrupole moment Q (Stone, IAEA, INDC(NDS)-0833, 2021). A site's number counts its element's sites in the structure's order.", "Spin–orbit coupling is left out, which can move the gradients at and beside Ir. In our tests it moved some heavy elements' by next to nothing, and Bi's in Bi₂Se₃ by over half.", "The gradients are those of the magnetic state, whose order, uneven filling of the orbitals or slight distortion can give a site a gradient or an asymmetry that the structure's symmetry forbids. Where it makes a site's atoms differ, the largest is given. An NQR line leaves out the hyperfine field of that order, which would split it.", "The gradient at Ir depends on how its open d shell is filled, which spin–orbit coupling, left out here, can change. In our tests on four salts of Fe with nearly degenerate d orbitals, the splittings were mostly 1.6 to 3 times too large.", "The remaining notes are on the crystal's structure and ground state.", "With spin–orbit coupling a gap in r²SCAN is usually too narrow, so it needn't be nearer the real one than the gap without.", "The magnetic orders were compared without spin–orbit coupling, which is strong on Ir, and can change which is lowest.", "r²SCAN can choose the wrong magnetic order, or give one to a crystal that really has none."], "caution": "Some of these results are doubtful; see the notes after them.", "structure": {"cell": {"a": 6.297, "b": 6.316, "c": 8.53}, "sites": [["Na", "4e", 0, 0.25, 0.6331], ["Mg", "4c", 0.25, 0.25, 0.25], ["Ir", "4a", 0, 0, 0], ["O", "8h", 0, 0.035, 0.2221], ["O", "8i", 0.2009, 0.25, 0.003]], "relaxed_in": "r²SCAN", "starting_structure": "a calculated one from the Alexandria database"}, "values": {"sites": {"Na": {"Vzz_1e21_V_per_m2": 0.45, "asymmetry": 0.75, "isotope": "23Na", "quadrupole_coupling_size_MHz": 1.12, "highest_NQR_line_MHz": 0.61}, "Mg": {"Vzz_1e21_V_per_m2": -1.4, "asymmetry": 0.46, "isotope": "25Mg", "quadrupole_coupling_size_MHz": 6.75, "highest_NQR_line_MHz": 1.95}, "Ir": {"Vzz_1e21_V_per_m2": 8.59, "asymmetry": 0.65, "Vzz_axis": "along a", "isotope": "191Ir", "quadrupole_coupling_size_MHz": 169, "highest_NQR_line_MHz": 90.5}, "O1": {"Vzz_1e21_V_per_m2": 5.3, "asymmetry": 0.55, "isotope": "17O", "quadrupole_coupling_size_MHz": 3.28, "highest_NQR_line_MHz": 0.936}, "O2": {"Vzz_1e21_V_per_m2": -8.38, "asymmetry": 0.98, "isotope": "17O", "quadrupole_coupling_size_MHz": 5.19, "highest_NQR_line_MHz": 1.38}}}, "ground_state": {"method": "r²SCAN", "program": "dft", "energy_above_hull_meV_per_atom": 30, "magnetic_order": "antiferromagnetic"}, "notes_on_the_results": {"notes": ["By Löwdin's projections in the DFT code, Ir's d orbitals hold 6.76 electrons, and dxy + dx²−y² − (dxz + dyz)/2 − dz² is −0.36, with z along the axis of Vzz. These counts move charge from anions to cations, so they compare only between sites with like neighbours, and to about 0.03 electron. A positive imbalance makes Vzz more positive, but uneven p orbitals, which aren't counted, often outweigh it.", "The gradient at Ir is less sure than the known error says.", "Where the asymmetry is near 1, Vzz's sign and axis say little.", "The remaining notes are on the crystal's structure and ground state.", "Without a U, the gap in r²SCAN of a compound with moments on an open d shell can be several times too narrow.", "By the formula's charges, its Ir has four 5d electrons, and in an octahedron spin–orbit coupling usually leaves such an ion with no moment (J = 0). So the real crystal may well have no moments on Ir, and no order of them. In our tests K₂OsBr₆ and Ba₂YIrO₆ kept their moments even with the coupling, though both are really non-magnetic (Warzanowski et al., doi:10.1103/PhysRevB.108.125120, 2023; and Hammerath et al., arXiv:1707.06027, 2017)."]}, "run_times": {"this_property": ["r²SCAN single point with electric field gradients (28 atoms, 108 k-points, spin-polarised): 48 s on 4 vCPUs (Intel Xeon).", "r²SCAN single point (28 atoms, 108 k-points, spin-polarised): 32 s on 16 vCPUs (Intel Xeon).", "Together these used 12 vCPU-minutes."]}}